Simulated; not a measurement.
{"formula": "Fr2KInCl6", "space_group": "Fm-3m", "property": "refractive index and optical absorption", "method": {"name": "r²SCAN+rVV10 by independent particles, moved to HSE06's gap, without excitons, local fields, phonons or spin–orbit coupling", "program": "dft", "known_error": "In our tests on 54 crystals with direct gaps over 1.2 eV, it missed the refractive index measured below the gap by 3% on average, while Abbe numbers were about a quarter too high, and absorption near the edge was often only half the measured."}, "notes": ["The onsets rest on HSE06's gap, which is too narrow in such halides, and leave out excitons, which lower a real edge and so take back part of that error. In our tests on five, that gap lay from 1.5 eV under the measured edge of absorption to 0.3 above it.", "The remaining notes are on the crystal's structure and ground state.", "Nearly all the compounds of Fr from which the hull is built are copies of like elements' compounds, so a missing competing phase is likelier than usual.", "The gap of a halide in r²SCAN+rVV10 is typically 25 to 35% too narrow, by our tests."], "structure": {"cell": {"a": 10.907}, "sites": [["Fr", "8c", 0.25, 0.25, 0.25], ["K", "4a", 0, 0, 0], ["In", "4b", 0.5, 0.5, 0.5], ["Cl", "24e", 0.2694, 0, 0]], "relaxed_in": "r²SCAN+rVV10", "starting_structure": "a guess, made by putting other elements into another crystal's structure, with its cell estimated from like compounds, by learned potentials and a fit to DFT's volumes"}, "values": {"refractive_index_at_long_wavelengths": 1.69, "electronic_permittivity": 2.85, "refractive_index_at_589_nm": 1.71, "abbe_number": 45, "onset_of_direct_absorption_at_1_per_μm_eV": 5.43, "onset_above_band_gap_eV": 0.3, "onset_of_direct_absorption_at_10_per_μm_eV": 5.98, "direct_absorption_at_589_nm_per_μm": 0, "efficiency_of_an_ideal_solar_cell_0.5_μm_thick_by_direct_absorption_percent": 0.0}, "ground_state": {"method": "r²SCAN+rVV10", "program": "dft", "energy_above_hull_meV_per_atom": 0, "magnetic_order": "none"}, "notes_on_the_results": {"notes": ["Every transition is moved up by 0.82 eV, which makes the least direct gap 5.13 eV, as in HSE06. That is also its band gap.", "The transition across r²SCAN+rVV10's least direct gap, at Γ, is forbidden or nearly so: its Kane energy 2|p|²/m is under 0.01 eV. The first transition at that point whose mean Kane energy is 1 eV or more lies 0.29 eV higher.", "Direct absorption that is under 1 per μm, but can still matter in a thick piece, begins at the least direct gap of 5.13 eV.", "Up to 12 eV, the mean ε₂, smoothed by 0.1 eV, has peaks of 1.2 at 6.2 eV, 4.3 at 8.0 eV, 4.6 at 9.3 eV and 3.3 at 10.9 eV."]}, "run_times": {"this_property": ["HSE06 single point with band energies (10 atoms, 16 k-points, bands at 2 k-points): 17 s on 16 vCPUs (Intel Xeon).", "r²SCAN+rVV10 single point with independent-particle optics, 2 runs (10 atoms, 4×4×4 k-mesh): 37 s (1 k-point for the optics, 27 empty bands) and 5.6 min (57 empty bands, k·p interpolation between the k-points) on 4 vCPUs (Intel Xeon).", "Together these used 30 vCPU-minutes."]}}